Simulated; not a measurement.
{"formula": "Fe2GeO5", "space_group": "Cmcm", "property": "band gap and magnetic moments under pressure", "method": {"name": "r²SCAN+U (U = 2.5 eV on Fe), from cells of slightly less and more volume with the shape and atoms relaxed, at 0 K", "program": "dft", "known_error": "In our tests of r²SCAN on nine mostly stiff crystals without moments, the gap's dE/d ln V was on average 1.0 eV from the measured one and its dE/dP 7 meV per GPa, though a soft crystal's error per GPa can be many times that, and those tests say nothing of a magnet's slopes."}, "notes": ["The remaining notes are on the crystal's structure and ground state.", "In our tests on oxides, the gap in r²SCAN with a U missed measured ones by 0.5 eV on average, and was about as often too wide as too narrow.", "r²SCAN+U can choose the wrong magnetic order, or give one to a crystal that really has none."], "caution": "Some of these results are doubtful; see the notes after them.", "values": {"gap_slope_with_pressure_meV_per_GPa": 4.5, "gap_slope_with_log_volume_eV": -0.89, "least_direct_gap_slope_with_log_volume_eV": -0.46, "log_moment_slope_with_log_volume": 0.1, "hydrostatic_bulk_modulus_GPa": 196}, "structure": {"cell": {"a": 3.73, "b": 9.836, "c": 9.661}, "sites": [["Fe", "8f", 0, 0.1373, 0.0688], ["Ge", "4c", 0, 0.8181, 0.25], ["O", "4c", 0, 0.265, 0.25], ["O", "8f", 0, 0.052, 0.6163], ["O", "8f", 0, 0.3065, 0.5921]], "relaxed_in": "r²SCAN+U (U = 2.5 eV on Fe)", "starting_structure": "a calculated one from the Open Quantum Materials Database"}, "ground_state": {"method": "r²SCAN+U", "program": "dft", "energy_above_hull_meV_per_atom": 49, "band_gap_eV": 2.65, "magnetic_order": "antiferromagnetic"}, "notes_on_the_results": {"notes": ["With 2% less and more volume (steps of 0.02 in ln V), and the shape and atoms relaxed, in the same magnetic order, the pressure changes by +4.09 and −3.76 GPa, which is a bulk modulus of 196 GPa. Each 1% of volume changes a by 0.31%, b by 0.36% and c by 0.34%.", "The r²SCAN+U gap changes by +16 meV when squeezed and by −19 meV when stretched, so dE/d ln V is −0.89 eV and dE/dP is 4.5 meV per GPa.", "The least direct gap changes by +8 meV when squeezed and by −11 meV when stretched, so its dE/d ln V is −0.46 eV and its dE/dP is 2.3 meV per GPa.", "The integral of the spin density's size, which is 1.12 μB per atom, changes by −0.21% when squeezed and by +0.20% when stretched, so d ln m/d ln V is 0.10.", "A slope of under 1 eV in the volume is within the method's error, so even its sign is unsure."]}, "run_times": {"this_property": ["r²SCAN+U relaxation in a fixed cell, 7 runs (32 atoms, 108 k-points, spin-polarised): from 30 s (3 steps) to 2.5 min (4 steps) on 16 vCPUs, summing to 9.9 min.", "r²SCAN+U single point with band energies, 3 runs (32 atoms, 108 k-points, spin-polarised): from 23 s (bands at 39 k-points) to 98 s (bands at 81 k-points) on 16 vCPUs, summing to 2.8 min.", "Together these used 3.4 vCPU-hours."]}}